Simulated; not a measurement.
{"formula": "CaTi2O4", "space_group": "Cmcm", "property": "core-level shift in X-ray photoemission", "of": {"line": "Ti 2p", "reference": "titanium, in space group 194"}, "method": {"name": "r²SCAN without a U or spin–orbit coupling, with a core electron lifted to the Fermi level on one atom in a supercell of 84 atoms, and the valence electrons relaxed (ΔSCF). Our own script subtracts the reference crystal's result", "program": "VASP 6.6.1", "known_error": "Our only tests on magnets were ten lines of Fe, Co, Ni, NiO, Co₃Sn₂S₂, CuBi₂O₄ and VN (to which r²SCAN gives moments), of which divalent Cu's lay 1.5 eV below the measured one, and the others from 0.7 below to 0.4 above, while in ionic oxides without moments most lines were about 1 eV too high."}, "notes": ["A positive shift is a higher binding energy than the reference's. The initial-state part is from the level's depth in the ground state, and the screening part is positive where the hole is screened less well than in the reference. Satellites, vibrations and surfaces are left out.", "The level's depth is from the crystal's own cell, and the screening part from two runs of the supercell with the same settings, with the hole and without. There the hole's atom is a species of its own, and the others may have softer PAW files.", "The reference was calculated at its measured structure.", "The remaining notes are on the crystal's structure and ground state.", "r²SCAN+U can choose the wrong magnetic order, or give one to a crystal that really has none.", "A U can give moments to a compound with one d electron that really has none, as it does the metal SrVO₃, and VO₂, whose ions really pair."], "caution": "Some of these results are doubtful; see the notes after them.", "structure": {"cell": {"a": 3.094, "b": 10.025, "c": 9.986}, "sites": [["Ca", "4c", 0, 0.1142, 0.25], ["Ti", "8f", 0, 0.368, 0.0678], ["O", "4a", 0, 0, 0], ["O", "4c", 0, 0.4408, 0.25], ["O", "8f", 0, 0.2722, 0.6072]], "relaxed_in": "r²SCAN+U (U = 1.4 eV on Ti)", "starting_structure": "a measured one from the Crystallography Open Database"}, "values": {"binding_energy_shift_eV": null, "counted_from": "the Fermi level", "reference_counted_from": "the Fermi level"}, "ground_state": {"method": "r²SCAN+U", "program": "our DFT code", "energy_above_hull_meV_per_atom": 0, "magnetic_order": "antiferromagnetic"}, "notes_on_the_results": {"notes": ["Without any hole, VASP's electrons ended with no gap, and so not in the crystal's own state. These numbers are that other state's, and aren't counted as this crystal's values.", "These are the figures that aren't counted. Ti: 454.73 eV, which is 0.93 higher than in titanium: +2.04 from the level's depth in the ground state, and −1.11 from the screening of the hole.", "The spins were started in the crystal's antiferromagnetic order, but without its U. The reference, titanium, is calculated with no moments allowed, so any shift includes what the moments themselves do. The calculated moment on Ti, if it is real, would split the line into a multiplet. That is left out, since the level is averaged over both spins, so a spectrum's tallest peak may lie elsewhere. The hole changes its atom's valence moment from 0.6 to 1.9 μB. A real line then has satellites, and this is the energy of its best screened part.", "Its ground state has a gap, but any that it has in VASP's r²SCAN is too narrow to be told from none on this mesh, so it is treated as a metal.", "The remaining notes are on the crystal's structure and ground state.", "Only estimates put some other structures of this formula higher, so one may still be lower. They rest on stored DFT results in our DFT code's r²SCAN+U+rVV10, shifted by a fit to the scale of our DFT code's r²SCAN+U. Only the shift depends on structures that a learned potential relaxed.", "The lowest calculated mixture of competing phases rests on the fitted energy of Ti, with which that metal's compounds are usually off by 0.1 eV for each of its atoms, and seldom by over 0.3. Alloys and other metal-rich compounds of Ti are left out in r²SCAN+U, and one of them might lower the mixture."]}, "run_times": {"this_property": ["VASP, r²SCAN ground state with its core levels, 2 runs: 37 s (2 atoms, 6,776 k-points) and 26 min (28 atoms, 120 k-points, spin-polarised) on 16 vCPUs (AMD EPYC).", "VASP, r²SCAN ΔSCF core-level binding energy from a ground state and a core-hole run, 2 runs: 8.3 min (36 atoms, 4×4×4 k-mesh) and 6.5 h (84 atoms, 24 k-points, spin-polarised) on 16 vCPUs (AMD EPYC).", "Together these used 114 vCPU-hours.", "Its runs, timed or not, include those on its reference."]}}